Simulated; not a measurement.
{"material": "amorphous SiO₂/largely crystalline HfO₂ with an oxide layer of 75% Y and 25% Ga", "family": "dipole layers between amorphous silica and largely crystalline hafnia", "design": {"dopant": "Ga", "codopant": "Y", "share": 75}, "added_cations_1e14_per_cm2": {"Ga": 1.81, "Y": 5.44}, "method": "Learned potentials made this structure. NEP89 quenched the two films, and PET-MAD relaxed them, and then, with every mass set to 25 u, melted the middle of the stack at 5000 K, held it at 3200 K for 4.5 ps, cooled it to 1400 K in 9 ps and then to 100 K, and relaxed it. r²SCAN at 500 eV (PAW, Γ point, dipole correction) then relaxed it for up to 12 steps, towards 0.12 eV/Å. Atoms tagged 0 stayed where the potentials put them, and those tagged 2 moved as one body. The undoped stacks' and crystalline oxides' values were calculated beforehand in the DFT code, with the same PAW files. A threshold shift is the vacuum step of a blank, which is the same stack with a layer of HfO₂, less this stack's.", "check_against_measurements": "This method missed its check: for six elements, differences between mean shifts were 0.32 V off, where 0.25 was allowed and predicting no change gives 0.44. That supports a large change's direction, and not its size. The other quantities are unchecked. No measured shift was compared for Ga. Measured with Y alone, in other stacks: −0.14 V for 0.1 nm of its oxide, and −0.22 V for 0.7 nm (Zheng et al., IEEE Transactions on Electron Devices, 2022).", "limits": "There is no silicon channel, gate metal or fixed charge, and the layer was put at the interface by hand. The potentials have no explicit long-range electrostatics. PET-MAD's energies favour large dipoles more than r²SCAN's do, so it probably exaggerates differences between layers. The slab's free faces can set its gap. The melt's height is fixed by an assumed volume for each oxide, which the added thickness mostly repeats.", "note": "This is one small glass. Its step scatters from glass to glass by 0.6 to 1.2 V, depending on the layer, so only the mean of many is a prediction. A state's shares are as the DFT code divides it among the atoms, and another division would give other shares.", "zero_of_the_shifts": "The blank only adds HfO₂ to HfO₂, which should shift nothing, yet its vacuum step lies 0.26 ± 0.05 V from that of the stack with no layer, for an unknown cause. So the zero of these shifts is unsure by about that much, and those from the blank were mostly more negative than the measured ones. This layer's mean shift is negative from the blank and positive from the stack with no layer, so the calculation doesn't show which way it moves a threshold.", "threshold_shift_of_all_cells_V": {"mean": -0.229, "standard_error": 0.067, "cells": 128, "mean_from_the_stack_with_no_layer": 0.036}, "r2SCAN": {"vacuum_step_hafnia_less_silica_eV": -1.194, "slab_gap_eV": 4.414, "highest_filled_state_shares": {"Si": 0.0, "O": 0.93, "Hf": 0.02, "Y": 0.06, "Ga": 0.0}, "lowest_empty_state_shares": {"Si": 0.14, "O": 0.63, "Hf": 0.06, "Y": 0.1, "Ga": 0.06}, "threshold_shift_V": -0.211, "largest_force_left_eV_per_angstrom": 0.074, "dopants": {"Ga": {"effective_coordination_number": 3.95, "oxygen_bond_angstrom": 1.847, "share_of_its_oxygens_on_Si": 0.43, "share_of_its_oxygens_on_Hf": 0.43}, "Y": {"effective_coordination_number": 4.51, "oxygen_bond_angstrom": 2.222, "share_of_its_oxygens_on_Si": 0.5, "share_of_its_oxygens_on_Hf": 0.5}}, "Si_O_Si_bridges": 41, "oxygens_on_one_Si": 13, "O_O_bonds": 0}, "structure_from_the_learned_potentials": {"cell_angstrom": [10.5, 10.5, 29.0], "elements": "Si O Si O O Si Si O Si O O O O Si O Si O O O O Si O Si O O Si Si Si O O O O Si O O Si O O O Si O O O Si O Si O O O O O O O Si Si O O O O O O O Si Si Si O Si O O Si O O O Hf O O O Hf Hf O Hf O O O O O O O O O O Hf O O O Hf O O O Hf O O O O O Hf O O O Hf O Hf O Hf Hf O Hf O O O O O Hf Hf O Hf Hf O O O Hf O Hf Hf O O Hf O O O Hf O Hf Hf O O Y Y O O Ga Ga O O Y O O Y O O O O Y Y", "tags": "00001100011011111111101000011110101011010100110101001100111000000000110012211121221212212221111111212211222122122122121112221111221221122122211111111111111111111111", "positions_angstrom": [[4.75, 7.036, 8.635], [2.42, 5.132, 5.889], [0.911, 1.338, 6.154], [9.968, 1.146, 5.385], [4.912, 9.483, 11.177], [7.61, 6.58, 7.84], [4.015, 5.354, 6.266], [6.361, 6.863, 8.845], [9.177, 10.267, 5.818], [1.882, 8.751, 9.866], [5.019, 1.488, 12.006], [8.077, 5.046, 7.987], [10.016, 7.634, 9.578], [4.282, 0.42, 10.99], [4.648, 5.944, 12.394], [1.57, 8.052, 14.372], [3.287, 4.658, 10.202], [8.072, 7.562, 6.789], [2.624, 0.235, 11.446], [1.75, 6.366, 8.805], [1.904, 4.826, 9.303], [4.184, 5.686, 7.875], [1.706, 9.328, 11.41], [8.884, 2.545, 8.099], [4.571, 6.675, 5.478], [6.017, 2.934, 6.241], [1.333, 4.062, 6.482], [6.562, 1.838, 12.533], [2.166, 8.813, 12.972], [7.528, 8.218, 16.133], [4.107, 9.82, 17.839], [9.097, 10.41, 7.458], [0.816, 5.414, 11.781], [2.568, 8.235, 5.498], [4.491, 0.959, 9.459], [8.727, 3.839, 7.126], [7.595, 0.504, 12.172], [7.086, 0.912, 9.607], [7.56, 3.459, 6.037], [9.643, 7.869, 11.174], [10.188, 4.301, 6.489], [6.48, 2.425, 13.995], [1.618, 2.688, 5.648], [0.97, 7.788, 8.85], [0.699, 4.579, 10.376], [8.1, 1.295, 10.781], [4.386, 8.223, 7.574], [7.498, 2.715, 11.416], [6.209, 0.022, 7.493], [9.539, 1.016, 10.002], [0.701, 8.116, 7.316], [10.209, 9.089, 5.297], [2.395, 8.904, 15.508], [3.612, 5.943, 11.157], [6.171, 10.5, 5.863], [0.667, 1.459, 7.753], [8.097, 8.066, 11.394], [6.558, 6.18, 14.896], [4.274, 7.095, 10.174], [5.818, 1.536, 5.402], [7.659, 10.104, 5.288], [1.819, 3.884, 8.004], [4.148, 8.184, 5.952], [5.887, 1.155, 8.603], [1.2, 8.951, 6.011], [4.926, 4.071, 5.849], [9.696, 1.158, 8.344], [5.078, 9.391, 5.362], [10.124, 6.498, 11.959], [6.183, 7.752, 15.371], [1.77, 10.483, 6.023], [5.759, 2.565, 7.812], [4.092, 4.299, 16.103], [4.299, 2.526, 23.288], [0.299, 9.529, 21.7], [6.67, 4.236, 20.054], [3.982, 2.35, 17.922], [5.354, 9.559, 19.556], [6.965, 7.776, 22.185], [3.821, 1.323, 15.37], [4.301, 6.024, 23.287], [3.156, 0.776, 23.71], [1.595, 9.499, 18.056], [5.598, 7.774, 23.658], [2.041, 6.176, 17.929], [0.301, 6.028, 21.7], [5.549, 9.528, 21.701], [1.23, 4.006, 16.104], [0.346, 4.275, 23.655], [8.075, 2.526, 21.896], [8.077, 6.026, 21.895], [2.7, 4.076, 17.596], [6.701, 7.816, 20.052], [0.084, 9.178, 11.613], [6.797, 9.572, 18.204], [5.316, 6.055, 19.642], [8.906, 6.072, 17.299], [1.47, 0.742, 20.057], [8.405, 4.276, 23.708], [0.54, 6.067, 19.528], [5.546, 2.527, 21.701], [3.157, 7.777, 23.709], [4.188, 4.469, 19.198], [1.461, 7.805, 20.116], [0.296, 2.525, 21.697], [9.55, 2.525, 23.284], [3.154, 4.276, 23.712], [4.228, 7.687, 19.152], [5.596, 4.275, 23.657], [9.553, 9.525, 23.288], [9.218, 2.617, 18.029], [9.55, 6.025, 23.285], [0.349, 0.777, 23.657], [7.906, 4.331, 18.338], [1.714, 4.276, 22.184], [2.827, 9.527, 21.898], [2.759, 0.77, 18.465], [5.549, 6.025, 21.7], [9.315, 9.487, 17.814], [2.079, 6.496, 14.584], [1.507, 4.263, 19.99], [8.407, 0.778, 23.712], [4.301, 9.526, 23.286], [6.964, 0.776, 22.186], [7.57, 3.9, 16.331], [0.152, 9.438, 19.517], [7.937, 7.767, 18.249], [6.678, 0.804, 20.052], [2.824, 2.527, 21.899], [2.828, 6.025, 21.898], [5.246, 2.567, 19.588], [5.597, 0.778, 23.659], [1.713, 0.775, 22.183], [3.067, 8.122, 17.469], [4.724, 7.46, 16.165], [8.076, 9.526, 21.904], [1.716, 7.776, 22.183], [4.152, 0.785, 19.926], [8.407, 7.773, 23.711], [0.348, 7.777, 23.656], [6.963, 4.276, 22.183], [9.554, 4.544, 19.534], [7.996, 0.778, 18.328], [0.113, 2.604, 19.569], [1.468, 2.397, 18.073], [5.839, 8.507, 14.007], [9.62, 2.675, 15.845], [4.283, 5.792, 14.638], [8.108, 0.971, 16.262], [9.509, 0.738, 19.695], [8.141, 5.529, 15.654], [0.798, 5.066, 14.696], [9.496, 4.784, 14.71], [6.611, 2.457, 18.13], [9.314, 9.738, 15.613], [0.281, 0.887, 15.113], [9.543, 7.592, 19.479], [5.562, 2.449, 15.997], [0.005, 8.206, 14.56], [1.086, 4.418, 13.001], [2.143, 6.409, 11.657], [6.632, 6.056, 18.171], [2.327, 0.435, 14.415], [6.057, 7.96, 11.947]]}, "structure_after_r2SCAN": {"cell_angstrom": [10.5, 10.5, 29.0], "elements": "Si O Si O O Si Si O Si O O O O Si O Si O O O O Si O Si O O Si Si Si O O O O Si O O Si O O O Si O O O Si O Si O O O O O O O Si Si O O O O O O O Si Si Si O Si O O Si O O O Hf O O O Hf Hf O Hf O O O O O O O O O O Hf O O O Hf O O O Hf O O O O O Hf O O O Hf O Hf O Hf Hf O Hf O O O O O Hf Hf O Hf Hf O O O Hf O Hf Hf O O Hf O O O Hf O Hf Hf O O Y Y O O Ga Ga O O Y O O Y O O O O Y Y", "tags": "00001100011011111111101000011110101011010100110101001100111000000000110012211121221212212221111111212211222122122122121112221111221221122122211111111111111111111111", "positions_angstrom": [[4.75, 7.036, 8.635], [2.42, 5.132, 5.889], [0.911, 1.338, 6.154], [9.968, 1.146, 5.385], [4.978, 9.496, 11.073], [7.601, 6.574, 7.83], [4.015, 5.354, 6.266], [6.361, 6.863, 8.845], [9.177, 10.267, 5.818], [1.907, 8.776, 9.801], [5.022, 1.491, 11.952], [8.077, 5.046, 7.987], [10.033, 7.641, 9.595], [4.31, 0.417, 10.93], [4.711, 5.898, 12.291], [1.805, 8.042, 14.26], [3.291, 4.637, 10.165], [8.052, 7.556, 6.774], [2.671, 0.242, 11.39], [1.746, 6.367, 8.784], [1.901, 4.83, 9.29], [4.184, 5.686, 7.875], [1.78, 9.317, 11.354], [8.884, 2.545, 8.099], [4.571, 6.675, 5.478], [6.017, 2.934, 6.241], [1.333, 4.062, 6.482], [6.552, 1.959, 12.418], [2.348, 8.764, 12.832], [7.733, 8.295, 15.867], [4.4, 9.842, 17.616], [9.097, 10.41, 7.458], [0.855, 5.398, 11.745], [2.568, 8.235, 5.498], [4.473, 0.983, 9.411], [8.727, 3.839, 7.126], [7.652, 0.656, 12.185], [7.079, 0.845, 9.603], [7.56, 3.459, 6.037], [9.707, 7.869, 11.2], [10.188, 4.301, 6.489], [6.438, 2.666, 13.813], [1.618, 2.688, 5.648], [0.97, 7.788, 8.85], [0.683, 4.577, 10.339], [8.098, 1.339, 10.732], [4.386, 8.223, 7.574], [7.436, 2.784, 11.231], [6.209, 0.022, 7.493], [9.543, 1.037, 9.997], [0.701, 8.116, 7.316], [10.209, 9.089, 5.297], [2.656, 8.922, 15.336], [3.624, 5.921, 11.112], [6.171, 10.5, 5.863], [0.667, 1.459, 7.753], [8.172, 8.115, 11.449], [6.768, 6.264, 14.635], [4.248, 7.108, 10.149], [5.818, 1.536, 5.402], [7.659, 10.104, 5.288], [1.819, 3.884, 8.004], [4.148, 8.184, 5.952], [5.887, 1.155, 8.603], [1.2, 8.951, 6.011], [4.926, 4.071, 5.849], [9.696, 1.158, 8.344], [5.078, 9.391, 5.362], [10.164, 6.479, 11.954], [6.362, 7.814, 15.164], [1.77, 10.483, 6.023], [5.759, 2.565, 7.812], [4.296, 4.306, 15.964], [4.626, 2.588, 23.008], [0.625, 9.592, 21.42], [6.994, 4.301, 19.777], [4.234, 2.435, 17.756], [5.654, 9.61, 19.297], [7.291, 7.838, 21.905], [3.955, 1.301, 15.365], [4.628, 6.087, 23.007], [3.482, 0.839, 23.43], [1.871, 9.567, 17.796], [5.924, 7.837, 23.377], [2.319, 6.242, 17.694], [0.627, 6.09, 21.419], [5.876, 9.591, 21.421], [1.41, 4.065, 15.996], [0.672, 4.338, 23.374], [8.401, 2.588, 21.616], [8.404, 6.089, 21.614], [2.906, 4.104, 17.476], [7.038, 7.866, 19.77], [0.17, 9.167, 11.618], [7.076, 9.635, 17.932], [5.618, 6.113, 19.378], [9.153, 6.137, 17.003], [1.78, 0.787, 19.792], [8.732, 4.339, 23.427], [0.826, 6.144, 19.258], [5.873, 2.59, 21.421], [3.484, 7.84, 23.429], [4.492, 4.531, 18.997], [1.77, 7.875, 19.831], [0.622, 2.588, 21.417], [9.877, 2.588, 23.004], [3.481, 4.339, 23.432], [4.523, 7.744, 18.96], [5.923, 4.338, 23.377], [9.88, 9.588, 23.008], [9.477, 2.668, 17.763], [9.876, 6.088, 23.005], [0.675, 0.84, 23.376], [8.191, 4.397, 18.056], [2.04, 4.339, 21.904], [3.154, 9.59, 21.617], [3.07, 0.808, 18.199], [5.876, 6.088, 21.42], [9.582, 9.561, 17.532], [2.33, 6.496, 14.458], [1.829, 4.304, 19.645], [8.734, 0.841, 23.432], [4.628, 9.589, 23.006], [7.29, 0.839, 21.906], [7.795, 3.952, 16.076], [0.449, 9.508, 19.239], [8.221, 7.823, 17.965], [7.004, 0.866, 19.785], [3.151, 2.59, 21.619], [3.154, 6.088, 21.617], [5.544, 2.626, 19.351], [5.924, 0.84, 23.379], [2.04, 0.838, 21.902], [3.325, 8.151, 17.287], [4.961, 7.468, 16.014], [8.402, 9.589, 21.624], [2.042, 7.839, 21.903], [4.471, 0.827, 19.675], [8.733, 7.836, 23.431], [0.674, 7.84, 23.376], [7.29, 4.339, 21.903], [9.862, 4.609, 19.23], [8.281, 0.833, 18.059], [0.392, 2.646, 19.288], [1.72, 2.381, 17.807], [5.91, 8.565, 13.832], [9.848, 2.709, 15.572], [4.517, 5.764, 14.52], [8.344, 1.036, 15.98], [9.809, 0.797, 19.419], [8.342, 5.58, 15.381], [1.013, 5.128, 14.596], [9.717, 4.824, 14.488], [6.874, 2.498, 17.873], [9.518, 9.786, 15.324], [0.496, 0.908, 14.833], [9.855, 7.652, 19.165], [5.724, 2.488, 15.86], [0.239, 8.168, 14.459], [1.259, 4.392, 12.916], [2.157, 6.419, 11.572], [6.893, 6.116, 17.878], [2.562, 0.454, 14.233], [6.101, 7.927, 11.817]]}, "run_times": ["melt and quench of 2 cells with the learned potential PET-MAD, 64 runs (164 atoms): 2,831 to 5,038 s each on 4 vCPUs (AMD EPYC, Intel Xeon).", "r²SCAN relaxation, 128 runs (164 atoms): 103 to 878 s each on 16 vCPUs (AMD EPYC, Intel Xeon).", "HSE06 single point, 4 runs (164 atoms): 434 to 702 s each on 16 vCPUs (AMD EPYC, Intel Xeon)."]}